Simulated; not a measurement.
{"property": "binding energies and charge levels of a defect pair", "host": "wurtzite AlN", "formula": "AlN", "space_group": "P6_3mc", "defect": "Be on a site of Al next to a vacancy of Al", "symbol": "Be_Al–v_Al", "method": "The defects' values and the gaps are calculated by DFT, and not measured. The main ones are the hybrid HSE06's, with PBE0's and r²SCAN's beside them where those were obtained. The program is the DFT code (and for some runs version 0.2.0), a plane-wave PAW code, at 420 eV, with one mean-value k-point in each supercell. In every functional the cell is held at r²SCAN's lattice, and the host's sites and the distances between them are r²SCAN's. At each charge r²SCAN relaxed many starts in the small cell (sites, bonds made or broken, spins and random moves), and the best of those in the main cell. HSE06 then relaxed the best few at the charges that might be stable, with further starts where a carrier might settle on one atom. PBE0, whose gap is wider, relaxed HSE06's lowest states again. Charged cells have Kumagai and Oba's correction (Phys. Rev. B 89, 195205), by our own code, with the static permittivity. Band edges are the perfect crystal's in the same functional, a hybrid's from a coarse mesh plus r²SCAN's change to a fine one, and they aren't shifted to the measured gap. As a check of the size, r²SCAN's lowest structures were relaxed again in the large cell. There is no spin–orbit coupling, dispersion term or vibrational energy. Each run's spin is collinear and fixed. Open shells with no net spin were tried only on dangling bonds in a covalent crystal, or where some moments had turned over by themselves. Holes on separate anions were mostly tried only with parallel spins, so their net spin is undecided.", "known_error": "Against 60 measured levels of pairs, most of them in Si and none a deep one in an oxide, this method's HSE06 missed by 0.09 eV on average and by at most 0.42, so close levels or spins may be in the wrong order, and 14 of the 60 came out metastable or at or beyond a band's edge. Against 18 measured binding energies HSE06 missed by 0.21 eV on average and by at most 0.74, nearly always binding too strongly. Other functionals' values weren't checked against measurements. Levels in wide-gap oxides and nitrides are probably less sure, since they move with the share of exact exchange. The large cell moved about 95% of r²SCAN's levels and bindings by 0.09 eV or less, though it tends to move a layered host's further. Searching 61 defects again, with three times the random moves, found a lower state in HSE06 for 5 of them, by 0.2 to 0.5 eV, and at 7 of 183 stable charges.", "definitions": "The two parts are nearest neighbours of their kinds of site, and an interstitial lies beside its partner or on an atom beside it. A binding energy is the separate parts' energy less the pair's, so it's positive where they attract. At a fixed charge the parts share it in the cheapest way that their counted states allow, which may leave a hole (h⁺) or an electron (e⁻) to the crystal. At a given Fermi level each has its own stable charge, and electrons come and go at that level. A neutral defect is the lowest of its neutral state and its charged ones with their carriers given to the crystal, at the band's edge or self-trapped. Each charge has the lowest sites, shape and spin that were found for it, so a level may join states on unlike sites. Levels are thermodynamic. Stable charges, structures and unlabelled values are HSE06's. A level at or just beyond an edge is of a localised state, and may lie inside the real gap, above all where HSE06's is too narrow. Another functional's values are for the same charges, from its own valence band, and may lie outside its own gap. They're left out where no such state was obtained in it, or its lowest isn't counted. A state isn't counted if a carrier has over 30% of its weight spread on the far half of the atoms, so shallow, hydrogen-like levels are missing, and such a donor or acceptor shows as charged across the gap. Nor is one in which the host breaks down at an extreme charge, by joining its anions with more holes than the parts bring or by further atoms leaving their sites, though most that have a milder charge's shape do count, as do most pairs with v_O at +2. Such states weren't searched in full. A state's energy is its cell's less the perfect cell's, with its electrons exchanged at the valence band's top and no reservoir for its atoms. Its nearest atoms are in Å from its middle. An atom's moment is the spin in its share of the cell, which can be a neighbour's dangling bond's. A small v is a vacancy.", "notes_with_values_in_HSE06_unless_they_name_another_method": ["Some of these results are doubtful; see the notes after them."], "band_gap_eV": {"HSE06": 5.6, "PBE0": 6.32, "r2SCAN": 4.88}, "binding_energies": {"at_fixed_charge": [{"reaction": "Be_Al(0) + v_Al(+1) + h⁺ → Be_Al–v_Al(+2)", "binding_eV": {"HSE06": 2.01}}, {"reaction": "Be_Al(0) + v_Al(+1) → Be_Al–v_Al(+1)", "binding_eV": {"HSE06": 1.17, "PBE0": 1.16}}, {"reaction": "Be_Al(0) + v_Al(0) → Be_Al–v_Al(0)", "binding_eV": {"HSE06": 0.7, "PBE0": 0.72, "r2SCAN": 0.49, "r2SCAN_in_the_large_cell": 0.47}}, {"reaction": "Be_Al(-1) + v_Al(0) → Be_Al–v_Al(-1)", "binding_eV": {"HSE06": 0.18, "PBE0": 0.19, "r2SCAN": 0.14, "r2SCAN_in_the_large_cell": 0.13}}, {"reaction": "Be_Al(-1) + v_Al(-1) → Be_Al–v_Al(-2)", "binding_eV": {"HSE06": -0.07, "PBE0": -0.07, "r2SCAN": -0.19, "r2SCAN_in_the_large_cell": -0.15}}, {"reaction": "Be_Al(-1) + v_Al(-2) → Be_Al–v_Al(-3)", "binding_eV": {"HSE06": -0.52, "PBE0": -0.52, "r2SCAN": -0.6, "r2SCAN_in_the_large_cell": -0.53}}, {"reaction": "Be_Al(-1) + v_Al(-3) → Be_Al–v_Al(-4)", "binding_eV": {"HSE06": -1.44, "PBE0": -1.45, "r2SCAN": -1.45, "r2SCAN_in_the_large_cell": -1.4}}], "by_fermi_level_in_HSE06": [{"fermi_level": "the valence band's top", "reaction": "Be_Al(0) + v_Al(+1) → Be_Al–v_Al(+2) + e⁻", "doubt": "Undecided, since in HSE06 it would move by +0.7 eV with the rearranged states that aren't counted.", "binding_eV": {"HSE06": 2.01}}, {"fermi_level": "mid-gap", "reaction": "Be_Al(-1) + v_Al(-2) → Be_Al–v_Al(-2) + e⁻", "binding_eV": {"HSE06": -0.47}}, {"fermi_level": "the conduction band's bottom", "reaction": "Be_Al(-1) + v_Al(-3) → Be_Al–v_Al(-4)", "binding_eV": {"HSE06": -1.44}}], "between_neutral_defects_in_HSE06": {"binding_eV": {"HSE06": 0.7}, "with_their_carriers_in_the_crystal": []}, "further_apart_in_r2SCAN": {"charge": -4, "about": "Some pairings beyond nearest neighbours, on the nearest pair's kinds of site, each relaxed once at its spin, with no search. A negative energy means that it's bound more strongly.", "pairings": [{"sites_apart_Å": 4.37, "energy_above_the_nearest_pair_eV": {"r2SCAN": -0.43}}, {"sites_apart_Å": 4.37, "energy_above_the_nearest_pair_eV": {"r2SCAN": -0.4}}, {"sites_apart_Å": 4.37, "energy_above_the_nearest_pair_eV": {"r2SCAN": -0.38}}]}}, "stable_charges_in_HSE06": [2, 1, 0, -1, -2, -3, -4], "charge_transition_levels": [{"transition": "(+2/+1)", "above_valence_band_eV": {"HSE06": 0.84, "PBE0": 1.22}, "below_conduction_band_in_HSE06_eV": 4.76}, {"transition": "(+1/0)", "above_valence_band_eV": {"HSE06": 1.49, "PBE0": 1.85}, "below_conduction_band_in_HSE06_eV": 4.11}, {"transition": "(0/-1)", "above_valence_band_eV": {"HSE06": 1.53, "PBE0": 1.92, "r2SCAN": 0.86, "r2SCAN_in_the_large_cell": 0.86}, "below_conduction_band_in_HSE06_eV": 4.06}, {"transition": "(-1/-2)", "above_valence_band_eV": {"HSE06": 2.28, "PBE0": 2.65, "r2SCAN": 1.83, "r2SCAN_in_the_large_cell": 1.79}, "below_conduction_band_in_HSE06_eV": 3.32}, {"transition": "(-2/-3)", "above_valence_band_eV": {"HSE06": 2.85, "PBE0": 3.23, "r2SCAN": 2.35, "r2SCAN_in_the_large_cell": 2.34}, "below_conduction_band_in_HSE06_eV": 2.75}, {"transition": "(-3/-4)", "above_valence_band_eV": {"HSE06": 3.77, "PBE0": 4.15, "r2SCAN": 3.23, "r2SCAN_in_the_large_cell": 3.21}, "below_conduction_band_in_HSE06_eV": 1.83}], "parts_alone": {"Be_Al": {"stable_charges_in_HSE06": [0, -1], "charge_transition_levels": [{"transition": "(0/-1)", "above_valence_band_eV": {"HSE06": 1.01, "PBE0": 1.39, "r2SCAN": 0.52, "r2SCAN_in_the_large_cell": 0.52}, "below_conduction_band_in_HSE06_eV": 4.58}]}, "v_Al": {"stable_charges_in_HSE06": [1, 0, -1, -2, -3], "charge_transition_levels": [{"transition": "(+1/0)", "above_valence_band_eV": {"HSE06": 1.01, "PBE0": 1.41, "r2SCAN": 0.33, "r2SCAN_in_the_large_cell": 0.35}, "below_conduction_band_in_HSE06_eV": 4.59}, {"transition": "(0/-1)", "above_valence_band_eV": {"HSE06": 2.03, "PBE0": 2.39, "r2SCAN": 1.5, "r2SCAN_in_the_large_cell": 1.51}, "below_conduction_band_in_HSE06_eV": 3.57}, {"transition": "(-1/-2)", "above_valence_band_eV": {"HSE06": 2.4, "PBE0": 2.77, "r2SCAN": 1.94, "r2SCAN_in_the_large_cell": 1.96}, "below_conduction_band_in_HSE06_eV": 3.2}, {"transition": "(-2/-3)", "above_valence_band_eV": {"HSE06": 2.85, "PBE0": 3.22, "r2SCAN": 2.38, "r2SCAN_in_the_large_cell": 2.34}, "below_conduction_band_in_HSE06_eV": 2.75}]}}, "states": [{"method": "HSE06", "charge": 2, "stable_for_fermi_levels_eV": [0.0, 0.84], "net_spin_μB": 2, "structure": "One N lies between the sites, with 1 N at 1.26 Å and 2 Al at 2.03 Å. One Be lies 0.49 Å from a 4-fold site of Al, with 3 N at 1.69 Å. A 4-fold site of Al is empty, 1.62 Å from the N and 3.51 Å from the Be. A 4-fold site of N is empty, 1.05 Å from the N and 2.37 Å from the Be. The two empty sites are 1.89 Å apart. Those two atoms are 3.41 Å apart. Of the host's other atoms, these have drawn apart: Al–N from 1.89 to 3.24 Å. Its largest moments, in μB, are 0.86 on N and 0.83 on N.", "energy_eV": {"HSE06": 993.215}, "of_which_Kumagai_Oba_correction_eV": 0.5, "nearest_atoms": ["N -0.25 1.09 -0.55", "Be -0.43 -2.16 0.50", "N 0.39 2.17 -0.55", "N -1.90 -2.58 -0.22", "N 1.04 -2.60 -0.22", "N -0.44 -1.73 2.14", "Al -0.36 0.14 -2.34", "Al -2.07 1.13 0.36", "N 2.87 -0.03 -0.38", "N 1.12 0.98 2.47", "N -2.15 2.87 -0.28"], "next_state_found": {"method": "HSE06", "higher_by_eV": {"HSE06": 0.18}, "net_spin_μB": 4, "structure": "One N lies 0.96 Å from a 4-fold site of Al, with 1 N at 1.31 Å. One Be lies 0.48 Å from a 4-fold site of Al, with 3 N at 1.69 to 1.70 Å. A 4-fold site of N is empty, 1.71 Å from the N and 2.37 Å from the Be. Those two atoms are 3.83 Å apart. Its largest moments, in μB, are 1.38 on N, 0.86 on N, 0.83 on N and 0.38 on N."}}, {"method": "HSE06", "charge": 1, "stable_for_fermi_levels_eV": [0.84, 1.49], "net_spin_μB": 1, "structure": "One N lies between the sites, with 1 N at 1.25 Å and 2 Al at 2.01 to 2.03 Å. One N lies between the sites, with 1 N at 1.25 Å and 2 Al at 2.02 to 2.03 Å. One Be lies 0.48 Å from a 4-fold site of Al, with 3 N at 1.69 to 1.70 Å. A 4-fold site of Al is empty, 1.64 Å from the N, 1.66 Å from the N and 3.50 Å from the Be. A 4-fold site of N is empty, 2.20 Å from the N, 1.00 Å from the N and 5.22 Å from the Be. A 4-fold site of N is empty, 1.07 Å from the N, 2.26 Å from the N and 2.37 Å from the Be. Its largest moments, in μB, are 0.81 on N.", "energy_eV": {"HSE06": 994.057}, "of_which_Kumagai_Oba_correction_eV": 0.053, "nearest_atoms": ["N -0.51 0.27 -0.43", "N 0.12 1.35 -0.43", "Be -0.67 -2.98 0.65", "N -0.68 -2.56 2.28", "N 0.80 -3.43 -0.08", "N -2.15 -3.41 -0.08", "Al -0.60 -0.68 -2.20", "Al 0.85 1.86 -2.24", "N 0.89 0.16 2.49", "Al -2.31 0.31 0.51", "Al -0.87 2.85 0.51", "N 2.62 -0.86 -0.23", "Al 2.72 3.01 0.60", "N -2.40 2.05 -0.14"], "next_state_found": {"method": "HSE06", "higher_by_eV": {"HSE06": 0.33}, "net_spin_μB": 3, "structure": "One N lies between the sites, with 1 N at 1.33 Å. One Be lies 0.48 Å from a 4-fold site of Al, with 3 N at 1.69 to 1.70 Å. A 4-fold site of N is empty, 1.68 Å from the N and 2.37 Å from the Be. Those two atoms are 3.82 Å apart. Its largest moments, in μB, are 1.35 on N, 0.82 on N and 0.32 on N."}}, {"method": "HSE06", "charge": 0, "stable_for_fermi_levels_eV": [1.49, 1.53], "net_spin_μB": 0, "structure": "One Be lies on a 4-fold site of Al, with 4 N at 1.77 to 1.82 Å. A 4-fold site of Al is empty, 3.14 Å from the Be. Its largest moments, in μB, are 0.84 on N, 0.84 on N, -0.84 on N and -0.81 on N. With opposed moments it may be a broken-symmetry stand-in, in which case the true spin state and the gaps to other spins may differ.", "energy_eV": {"HSE06": 995.547}, "of_which_Kumagai_Oba_correction_eV": 0, "nearest_atoms": ["Be -0.80 -0.46 1.27", "N 0.70 0.41 0.92", "N -2.27 0.43 0.67", "N -0.76 -2.18 0.67", "N -0.76 -0.44 3.09", "N -0.95 -0.55 -1.96", "N 0.80 2.50 -1.94", "N 2.56 -0.56 -1.95"], "next_state_found": {"method": "HSE06", "higher_by_eV": {"HSE06": 0.01}, "net_spin_μB": 2, "structure": "One Be lies on a 4-fold site of Al, with 4 N at 1.77 to 1.83 Å. A 4-fold site of Al is empty, 3.14 Å from the Be. Its largest moments, in μB, are 0.85 on N, 0.85 on N, 0.85 on N and -0.79 on N. With opposed moments it may be a broken-symmetry stand-in, in which case the true spin state and the gaps to other spins may differ."}}, {"method": "HSE06", "charge": -1, "stable_for_fermi_levels_eV": [1.53, 2.28], "net_spin_μB": 1, "structure": "One Be lies on a 4-fold site of Al, with 4 N at 1.75 to 1.83 Å. A 4-fold site of Al is empty, 3.17 Å from the Be. Its largest moments, in μB, are -0.84 on N, 0.81 on N, 0.76 on N and 0.16 on N. With opposed moments it may be a broken-symmetry stand-in, in which case the true spin state and the gaps to other spins may differ.", "energy_eV": {"HSE06": 997.081}, "of_which_Kumagai_Oba_correction_eV": 0.358, "nearest_atoms": ["Be -0.78 -1.38 0.02", "N -1.00 0.22 -0.65", "N -0.78 -1.33 1.84", "N 0.72 -2.20 -0.59", "N -2.30 -2.20 -0.59", "N 0.79 3.28 -0.61", "N 2.53 0.37 -0.69", "N 0.78 1.38 2.11"], "next_state_found": {"method": "HSE06", "higher_by_eV": {"HSE06": 0.01}, "net_spin_μB": 3, "structure": "One Be lies on a 4-fold site of Al, with 4 N at 1.76 to 1.83 Å. A 4-fold site of Al is empty, 3.14 Å from the Be. Its largest moments, in μB, are 0.78 on N, 0.77 on N, 0.56 on N and 0.53 on N."}}, {"method": "HSE06", "charge": -2, "stable_for_fermi_levels_eV": [2.28, 2.85], "net_spin_μB": 0, "structure": "One Be lies on a 4-fold site of Al, with 4 N at 1.74 to 1.84 Å. A 4-fold site of Al is empty, 3.16 Å from the Be. Its largest moments, in μB, are -0.84 on N and 0.82 on N. With opposed moments it may be a broken-symmetry stand-in, in which case the true spin state and the gaps to other spins may differ.", "energy_eV": {"HSE06": 999.358}, "of_which_Kumagai_Oba_correction_eV": 1.093, "nearest_atoms": ["Be -0.78 -1.37 0.03", "N -1.00 0.21 -0.65", "N -0.78 -1.34 1.83", "N 0.72 -2.20 -0.59", "N -2.30 -2.20 -0.60", "N 0.78 3.32 -0.66", "N 0.79 1.35 2.11", "N 2.54 0.35 -0.70"], "next_state_found": {"method": "HSE06", "higher_by_eV": {"HSE06": 0.02}, "net_spin_μB": 2, "structure": "One Be lies on a 4-fold site of Al, with 4 N at 1.75 to 1.83 Å. A 4-fold site of Al is empty, 3.14 Å from the Be. Its largest moments, in μB, are 0.82 on N and 0.81 on N."}}, {"method": "HSE06", "charge": -3, "stable_for_fermi_levels_eV": [2.85, 3.77], "net_spin_μB": 1, "structure": "One Be lies on a 4-fold site of Al, with 4 N at 1.74 to 1.85 Å. A 4-fold site of Al is empty, 3.14 Å from the Be. Its largest moments, in μB, are 0.84 on N.", "energy_eV": {"HSE06": 1002.207}, "of_which_Kumagai_Oba_correction_eV": 2.258, "nearest_atoms": ["Be 0.80 -1.35 0.03", "N -0.69 -0.77 -0.65", "N 0.76 -1.35 1.84", "N 2.27 -0.48 -0.59", "N 0.76 -3.10 -0.60", "N 0.91 2.34 -0.66", "N -2.52 2.33 -0.66", "N -0.80 1.34 2.28"], "next_state_found": {"method": "HSE06", "higher_by_eV": {"HSE06": 0.1}, "net_spin_μB": 1, "structure": "One Be lies on a 4-fold site of Al, with 4 N at 1.75 to 1.86 Å. A 4-fold site of Al is empty, 3.08 Å from the Be. Its largest moments, in μB, are 0.85 on N."}}, {"method": "HSE06", "charge": -4, "stable_for_fermi_levels_eV": [3.77, 5.6], "net_spin_μB": 0, "structure": "One Be lies on a 4-fold site of Al, with 4 N at 1.71 to 1.86 Å. A 4-fold site of Al is empty, 3.14 Å from the Be. Of the host's other atoms, these have drawn together: N–Al from 3.08 to 2.08 Å.", "energy_eV": {"HSE06": 1005.98}, "of_which_Kumagai_Oba_correction_eV": 3.804, "nearest_atoms": ["Be 0.00 -0.90 1.28", "N 0.00 0.80 1.18", "N 1.52 -1.77 0.65", "N -1.52 -1.77 0.65", "N 0.00 -1.01 3.14", "N -1.73 1.90 -1.92", "N 1.73 1.90 -1.92", "N 0.00 -1.11 -1.96", "Al 0.00 0.86 3.26"], "next_state_found": {"method": "HSE06", "higher_by_eV": {"HSE06": 0.11}, "net_spin_μB": 0, "structure": "One Be lies on a 4-fold site of Al, with 4 N at 1.65 to 1.90 Å. A 4-fold site of Al is empty, 3.08 Å from the Be. Of the host's other atoms, these have drawn together: N–Al from 3.08 to 2.29 Å."}}], "search": {"charges_tried": [-6, -5, -4, -3, -2, -1, 0, 1, 2, 3, 4], "r2SCAN_relaxations_in_the_small_cell": 678, "r2SCAN_relaxations_in_the_main_cell": 77, "HSE06_relaxations": 50}, "host_crystal": {"lattice": "relaxed in r²SCAN", "primitive_cell_Å": ["3.1066 0.0000 0.0000", "-1.5533 2.6904 0.0000", "0.0000 0.0000 4.9785"], "atoms_Å": ["Al 0.0000 1.7936 0.0010", "Al 1.5533 0.8968 2.4902", "N 0.0000 1.7936 1.9008", "N 1.5533 0.8968 4.3900"], "static_permittivity_in_r2SCAN_xx_yy_zz": [7.7, 7.7, 9.1], "supercells": {"small": {"atoms": 72, "nearest_image_Å": 9.6}, "main": {"atoms": 160, "nearest_image_Å": 12.4, "matrix": [[-4, 0, 0], [1, -2, 2], [2, 5, 0]], "k_point": [0.188, 0.145, 0.25]}, "large": {"atoms": 320, "nearest_image_Å": 15.9}}}, "notes_on_the_results": {"notes_with_values_in_HSE06_unless_they_name_another_method": ["Be_Al–v_Al(+2) is metastable: in r²SCAN the same atoms are 1.74 eV lower as another defect, which isn't counted and wasn't itself searched. There: One N lies on a 4-fold site of Al, with 3 N at 1.57 to 1.59 Å. One Be lies 0.47 Å from a 4-fold site of Al, with 3 N at 1.69 to 1.70 Å. A 4-fold site of N is empty, 2.02 Å from the N and 2.36 Å from the Be. Those two atoms are 3.61 Å apart.", "Be_Al–v_Al(+2) has more of the host's atoms off their sites than at -4, so its further carriers may be held by the rearranged host as much as by the defect.", "Be_Al–v_Al(+1) is metastable: in r²SCAN the same atoms are 0.81 eV lower as another defect, which isn't counted and wasn't itself searched. There: One Be lies 0.46 Å from a 4-fold site of Al, with 3 N at 1.69 to 1.71 Å. One N lies 0.69 Å from a 4-fold site of Al, with 2 N at 1.47 to 1.48 Å. A 4-fold site of N is empty, 2.35 Å from the Be and 1.87 Å from the N. Those two atoms are 3.67 Å apart. Its largest moments, in μB, are 0.66 on N.", "Be_Al–v_Al(+1) has more of the host's atoms off their sites than at -4, so its further carriers may be held by the rearranged host as much as by the defect.", "Be_Al–v_Al(0) has another spin within 0.1 eV, so its spin is undecided.", "Be_Al–v_Al(-1) has another spin within 0.1 eV, so its spin is undecided.", "Be_Al–v_Al(-2) has another spin within 0.1 eV, so its spin is undecided.", "Be_Al–v_Al(-4) has a charge correction of 3.8 eV, so its energy is less sure.", "In r²SCAN, at some Fermi levels, the atoms of Be_Al–v_Al are lower as another defect of charge +3, which isn't counted. There: One N lies 0.42 Å from a 4-fold site of Al, with 3 N at 1.45 to 1.46 Å. One Be lies 0.48 Å from a 4-fold site of Al, with 3 N at 1.69 to 1.70 Å. A 4-fold site of N is empty, 2.31 Å from the N and 2.37 Å from the Be. Those two atoms are 3.86 Å apart. Of the host's other atoms, these have drawn together: Al–N from 3.08 to 2.25 Å. Its largest moments, in μB, are 0.49 on N, 0.12 on N, 0.12 on N and 0.11 on N.", "Be_Al–v_Al(+3) has a state in which atoms of the host have joined or left their sites to take the further holes, which isn't counted. It would lie under the less positive charges for a Fermi level below 0.69 eV.", "v_Al(+1) has another spin within 0.1 eV, so its spin is undecided.", "In r²SCAN, at some Fermi levels, the atoms of v_Al are lower as another defect of charge +3, which isn't counted. There: One N lies on a 4-fold site of Al, with 3 N at 1.57 to 1.58 Å. A 4-fold site of N is empty, 2.01 Å from the N. Of the host's other atoms, these have drawn together: Al–N from 3.08 to 2.26 Å."]}, "run_times": ["search of many r²SCAN relaxations, four at a time, in the small cell, 16 runs (71 to 72 atoms): 424 to 1,981 s each on 16 vCPUs (AMD EPYC).", "r²SCAN relaxation, in the main cell, 81 runs: 26 to 348 s each on 8 vCPUs (AMD EPYC).", "HSE06 band edges, in the primitive cell (4 atoms): 8 s on 32 vCPUs (AMD EPYC).", "r²SCAN band edges, in the primitive cell, 2 runs (4 atoms): 6 to 10 s each on 32 vCPUs (AMD EPYC).", "HSE06 relaxation, in the main cell, 51 runs: 5 to 15 s each on one H100.", "r²SCAN relaxation, in the large cell: 29 s on 32 vCPUs (AMD EPYC).", "r²SCAN relaxation, in the large cell, 7 runs: 5 to 7 s each on one H100.", "PBE0 relaxation, in the main cell, 8 runs: 4 to 7 s each on one H100.", "PBE0 band edges, in the primitive cell (4 atoms): 9 s on 32 vCPUs (AMD EPYC)."]}